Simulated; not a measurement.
{"formula": "PtI3", "space_group": "C2/c", "property": "point defect", "of": {"defect": "Br on I's site", "site": ["I", "8f", 0.1314, 0.4348, 0.1382]}, "method": {"name": "r²SCAN+rVV10 supercell at one k-point, searched from several starting structures in PBEsol, corrected for its size, and set against HSE06's band edges", "program": "VASP 6.6.1, with our DFT code for the band edges and the permittivity, and pydefect 0.10.1 for the correction"}, "notes": ["An electron that might trap itself beside it wasn't sought. Only the nearest neighbours are listed, so longer bonds may be left out."], "caution": "Some of these results are doubtful; see the notes after them.", "values": {"host_band_gap_eV": 1.0, "stable_charges": [0], "transition_levels": [], "formation_energy_with_fermi_level_at_valence_band_top_eV": {"0": 0.65}, "formation_energy_with_fermi_level_in_mid_gap_eV": 0.65, "growth_for_these_energies": {"chemical_potentials_from_elements_at_0_K_eV": {"Br": -1.08, "I": -0.16}, "in_equilibrium_with": ["Br₂ gas at 1000 K and 1 bar", "solid Pt₇I₁₅ from our own calculations"]}}, "structure": {"cell": {"a": 6.737, "b": 12.034, "c": 13.333, "beta": 100.94}, "sites": [["Pt", "4c", 0.25, 0.25, 0], ["Pt", "4e", 0, 0.595, 0.25], ["I", "8f", 0.1075, 0.246, 0.6208], ["I", "8f", 0.1314, 0.4348, 0.1382], ["I", "8f", 0.1443, 0.0992, 0.1229]], "relaxed_in": "r²SCAN+rVV10", "starting_structure": "a calculated one from the Materials Project"}, "ground_state": {"method": "r²SCAN+rVV10", "program": "our DFT code", "energy_above_hull_meV_per_atom": 0, "magnetic_order": "none"}, "notes_on_the_results": {"notes": ["Charges from +2 to −2 were calculated, in a supercell of 48 atoms whose images lie 11.8 Å apart. There, at one mean-value k-point, away from Γ, VASP relaxed 17 defect structures with PBEsol, and then, with r²SCAN+rVV10, the best at each charge that the defect held. A relaxation stops, often at its first step in the second functional, once it is predicted to gain under 4 meV more in the first or 8 meV in the second, and that gain is counted. One that runs out of steps may have up to 50 meV left. The size correction (after Kumagai and Oba) uses a static permittivity of 10 to 24 by axis, from our DFT code's perturbation theory with r²SCAN. That functional gives this crystal a direct gap of only 0.47 eV, so the permittivity is a rough one, from a coarse k-mesh that avoids the points of high symmetry. Of three sites it is on the one that is lowest at a charge of 0, by 0.07 and 0.12 eV in PBEsol. Its other charges were started only there, and on another site its levels may differ.", "Aligned by the mean electrostatic potential, HSE06's valence-band top lies 0.39 eV below r²SCAN+rVV10's, and its conduction-band bottom 0.16 eV above r²SCAN+rVV10's, whose gap is 0.44 eV with the supercell's settings. These values leave out spin–orbit coupling, which narrows the ground state's gap by 0.05 eV. Unless it is said below, a deep level stays put while those edges move, so its depth changes by that edge's shift.", "The defect is neutral at every Fermi level, with no level in the gap.", "At a charge of 0, it has 2 Pt at 2.50 to 3.24 Å, where I had 2 Pt at 2.69 to 3.09 Å.", "By these energies the crystal can't form from I₂ at 1000 K and 1 bar (−1.06 eV for I), so the growth that needs the least of that gas is taken, whether or not it is the best.", "The remaining notes are on the crystal's structure and ground state.", "The ground state's band edges weren't searched for again with spin–orbit coupling, so its gap with that may be too wide.", "In r²SCAN+rVV10, a gap as narrow as this crystal's is often half the real one, or less."], "on_the_method": {"known_error": "This sort of defect wasn't checked systematically, but donors' levels deeper than 0.1 eV were 0.4 eV from measured ones on average, and anion vacancies' 0.6 eV; formation energies were 0.5 eV off for Schottky and Frenkel pairs, nearly all in halides, and a like calculation of neutral oxygen vacancies was 0.8 eV off."}}, "run_times": {"this_property": ["Our DFT code, r²SCAN single point (16 atoms, 24 k-points): 19 s on 4 vCPUs (AMD EPYC).", "Our DFT code, r²SCAN single point (16 atoms, 80 k-points): 18 s on 16 vCPUs (AMD EPYC).", "Our DFT code, r²SCAN single point with band energies, 2 runs (16 atoms, 50 k-points): 17 s (bands at 30 k-points) and 24 s (bands at 75 k-points) on 16 vCPUs (AMD EPYC).", "Our DFT code, r²SCAN single point with band energies (16 atoms, 45 k-points, bands at 4 k-points): 29 s on 4 vCPUs (Intel Xeon).", "Our DFT code, HSE06 single point with band energies (16 atoms, 30 k-points, bands at 10 k-points): 8.9 min on 32 vCPUs (Intel Xeon).", "Our DFT code, r²SCAN DFPT permittivity and Born charges with their ground state (16 atoms, 24 k-points): 7.6 min on 16 vCPUs (AMD EPYC).", "Our DFT code, r²SCAN DFPT Γ-point phonons with their ground state (16 atoms, 24 k-points): 2.6 min on 16 vCPUs (Intel Xeon).", "pydefect, finite-size charge corrections, 12 runs: 2 to 3 s each on 4 vCPUs (AMD EPYC), summing to 27 s.", "Its runs, timed or not, include those on the perfect crystal, and any on an element, but not those behind its hull of competing phases."]}}